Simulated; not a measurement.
{"formula": "Sr2Au7Sb", "space_group": "P-4m2", "property": "plasma frequency and Fermi velocity", "method": {"name": "r²SCAN", "program": "The DFT code and BoltzTraP2 26.3.1", "known_error": "In our tests on 28 metals, its plasma frequencies missed the measured ones by 13% in the median and were mostly too high, most of all in the magnets Fe and FeSn, at 1.7 and 2.6 times the measured."}, "notes": ["BoltzTraP2 interpolated the bands from 576 irreducible k-points. The sums over the Fermi surface are at 300 K, without spin–orbit coupling. The plasma frequency is Drude's, unscreened. All electrons are taken to have one mean free path λ, which isn't calculated. Correlations that make electrons heavier are left out."], "structure": {"cell": {"a": 4.289, "c": 12.65}, "sites": [["Sr", "2g", 0, 0.5, 0.2395], ["Au", "1a", 0, 0, 0], ["Au", "1b", 0.5, 0.5, 0], ["Au", "1c", 0.5, 0.5, 0.5], ["Au", "2g", 0, 0.5, 0.6495], ["Au", "2g", 0, 0.5, 0.8584], ["Sb", "1d", 0, 0, 0.5]], "relaxed_in": "r²SCAN", "starting_structure": "a calculated one from the Alexandria database"}, "values": {"plasma_frequency_eV": 4.33, "rms_fermi_velocity_1e5_m_per_s": 7.59, "resistivity_times_mean_free_path_1e-16_ohm_m2": 20.9, "lowest_plasma_frequency_eV": 3.12, "highest_plasma_frequency_eV": 4.82, "resistivity_times_mean_free_path_along_best_axis_1e-16_ohm_m2": 17.3, "resistivity_times_mean_free_path_along_worst_axis_1e-16_ohm_m2": 35.6}, "ground_state": {"method": "r²SCAN", "program": "dft", "energy_above_hull_meV_per_atom": 88, "magnetic_order": "none"}, "notes_on_the_results": {"notes": ["The plasma frequency is 4.82 eV in the ab plane and 3.12 along c, with a root mean square of 4.33. On their own k-mesh, these sums have 0.29 states per eV and atom at the Fermi level.", "The resistivity times λ is 17.3 × 10⁻¹⁶ Ω m² in the ab plane and 35.6 along c, with a harmonic mean of 20.9."]}, "run_times": {"this_property": ["r²SCAN single point with band energies (10 atoms, 196 k-points, bands at 45 k-points): 38 s on 4 vCPUs (Intel Xeon).", "r²SCAN single point with band energies, 6 runs (10 atoms, 196 k-points): from 11 s (bands at 105 k-points) to 71 s (bands at 320 k-points) on 16 vCPUs, summing to 4.6 min.", "BoltzTraP2, band interpolation and Boltzmann transport, 4 runs (10 atoms): from 11 s (7 bands, 45 irreducible k-points) to 16 s (8 bands, 576 irreducible k-points) on 4 vCPUs (AMD EPYC), summing to 54 s.", "Together these used 80 vCPU-minutes."]}}